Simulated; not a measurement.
{"formula": "Pb2Ga2S5", "space_group": "Pbca", "property": "Bader charges", "method": {"name": "r²SCAN, with Bader's analysis of the density", "program": "our DFT code", "known_error": "In our tests on over 100 crystals, our DFT code's and VASP's mean charges of an element differed by 0.01 e in the median, and by about 0.3 e at most, in perchlorates, where our DFT code's match a calculation with all the electrons."}, "notes": ["A Bader charge is not an oxidation state: in a salt it's usually smaller, and in an alloy it also counts how the atoms share the space.", "Our own script averages the atoms' charges, and gives any maximum of the density on a bond between two like atoms of a non-metal or metalloid to those atoms.", "The values leave out spin–orbit coupling.", "The remaining notes are on the crystal's structure and ground state.", "The gap in r²SCAN is typically 20 to 30% too narrow, by our tests.", "With spin–orbit coupling a gap in r²SCAN is usually too narrow, so it needn't be nearer the real one than the gap without."], "caution": "The crystal's structure or ground state is in some doubt; see the notes after the results.", "structure": {"cell": {"a": 11.195, "b": 12.542, "c": 12.097}, "sites": [["Pb", "8c", 0.0112, 0.2099, 0.0088], ["Pb", "8c", 0.2359, 0.6919, 0.7484], ["Ga", "8c", 0.0648, 0.5421, 0.2011], ["Ga", "8c", 0.2332, 0.0272, 0.4593], ["S", "8c", 0.0092, 0.7135, 0.2114], ["S", "8c", 0.0742, 0.5655, 0.8851], ["S", "8c", 0.092, 0.0288, 0.8764], ["S", "8c", 0.2446, 0.032, 0.1357], ["S", "8c", 0.245, 0.2059, 0.4696]], "relaxed_in": "r²SCAN", "starting_structure": "a calculated one from the Materials Project"}, "values": {"mean_charges_e": {"Pb": 1.13, "Ga": 1.32, "S": -0.98}, "mean_basin_volumes_Å3": {"Pb": 24.9, "Ga": 12.3, "S": 27.6}}, "ground_state": {"method": "r²SCAN", "program": "our DFT code", "energy_above_hull_meV_per_atom": 1, "magnetic_order": "none"}, "notes_on_the_results": {"notes": ["The remaining notes are on the crystal's structure and ground state.", "The ground state's band edges weren't searched for again with spin–orbit coupling, so its gap with that may be too wide."]}, "run_times": {"this_property": ["Our DFT code, r²SCAN single point with Bader charges (72 atoms, 36 k-points): 2.3 min on 16 vCPUs (Intel Xeon)."]}}